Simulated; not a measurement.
{"fragment": "Ru(chd)(CO)3", "formula": "RuC9H8O3", "covered_by": "H*, 26 in the cell, or 16.1 a nm²", "abbreviations": {"chd": "1,3-cyclohexadiene, C6H8"}, "face": "RuAl(100)", "about": "Part of a network of reactions for the thermal atomic layer deposition of RuAl on itself. The slab was cut from the crystal at rev-vdW-DF2's lattice (a = 2.993 Å), and is 8.8 Å thick, with its lowest 57% of atoms held and Al outermost. In rev-vdW-DF2 it had the lowest surface energy of 8 endings of 5 low-index faces that aren't polar, each in its smallest cell, at chemical potentials midway between those of the film's equilibria with its two neighbouring solids. In rev-vdW-DF2's tests of this slab with Cl, CO and an adatom, a finer k-mesh than the energies' moved an energy of adsorption by up to 0.02 eV (0.9%), a wider cell (where the site was the same) by 0.02 eV (0.9%), and more held layers by 0.02 eV (1.2%), where the percentages are of those energies' mean size.", "method": "Plane-wave PAW DFT in our DFT code. rev-vdW-DF2 made the structures and vibrations, from starts that learned potentials proposed, and r²SCAN+rVV10, optB88-vdW and RPBE are single points on those structures. optB88-vdW is close kin to rev-vdW-DF2, so their agreement shows little. RPBE has no dispersion, so it binds large fragments too weakly, to the slab and to each other. A star marks what is adsorbed. Energies are electronic, with no zero-point energy unless they say so. PET-MAD ran with D3 dispersion. The slab is Al72Ru54, with its lowest 72 atoms held, in a cell of 1.61 nm² by 30 Å, with a dipole correction. Its k-mesh is 2×2 shifted for structures and 3×3 for energies, which are extrapolated from a Gaussian smearing of 0.2 eV. Each energy had a search for lower electronic states. rev-vdW-DF2's also tested for a magnet, and the other methods have spin only where it found one. In a bond or a structure the slab's atoms are marked (s) and the layer's (l), and z is from the slab's highest atom under the layer alone. Atoms count as bonded within 1.22 times the sum of their covalent radii plus 0.1 Å, and hollows of different stacking aren't told apart. Wavenumbers are with the slab held still, so by the reduced mass the stretch of a bond to one of its atoms is too low, by up to about half where that atom is much the lighter. The layer is held still too, so the stretch of a heavy atom's bond to one of its light atoms can be several times too low. The layer's copies are spectators, and whatever the equation names is added to them. Every structure has that same count, which stay whole on the slab but are arranged anew, and its energy is taken against the layer alone, as its own search arranged it, which needn't be the lowest way. What is added can squeeze the spectators into the rest of a small cell, which can cost more than on a wide face at this coverage. Only a metal atom that is added, bare or in a complex, may bond to spectators, and not if one of its ligands is their like. Any other bond to one counts as another species, and so as another step. Whether such a layer would form, or last at a process's temperature, isn't tested here.", "the_layer_alone_in_rev-vdW-DF2": {"copies_by_their_bonds": {"H to 1 Ru": 15, "H to 1 Al": 11}}, "known_errors": ["Against 9 binding energies of H, O and small molecules on Ru, Rh and Ir, derived from measurements, the mean absolute error was 0.33 eV (29% of the mean size) in rev-vdW-DF2, 0.49 (43%) in r²SCAN+rVV10, 0.33 (29%) in optB88-vdW and 0.29 (25%) in RPBE. In rev-vdW-DF2, all of them were too strong. RPBE's error is mostly that of NH₃ and two alkanes, which it binds too weakly or not at all. In rev-vdW-DF2, 7 differences between them of over 0.2 eV (0.61 on average) were 25% off, and 100% had the right sign. So rev-vdW-DF2 missed our pass mark (0.2 eV and 25%, with differences under 50% off and 85% right in sign). Trends between faces are barely tested. No measured case had a halogen, a precursor or a large ligand, or was on Mo or a compound.", "In all 26 whole reactions that were checked against tabulated enthalpies (of metal halides, carbonyls and RuO₄), all four methods put the way from the gaseous precursor to the film too far uphill, by a mean 1.6 to 1.9 eV a molecule (47% to 57% of the mean size). Their spread doesn't show this error, and how it's shared among the steps is unknown.", "That check is of clean faces. Among spectators only two values were checked, water's binding among O on Ru and CO's barrier to burning among O on Rh (with 0.44 of a layer, against the measured 0.5), and the mean absolute error was 0.18 eV (20% of the mean size) in rev-vdW-DF2, 0.33 (37%) in r²SCAN+rVV10, 0.18 (21%) in optB88-vdW and 0.27 (30%) in RPBE. These are too few for a pass.", "A lower arrangement may exist. A fragment that is no step's reactant has seldom had such a start.", "Of 161 random states and tops on covered faces, a search twice as long from another seed found one lower by over 0.1 eV for 29 (18%), by 1.12 eV at most, and only a higher one for 25. It found one for 1 of the 2 that had none.", "In 14 random cases with no spin in the narrower cells, VASP's r²SCAN+rVV10 gave the saddles' heights over their two ends within 0.008 eV of this program's on average (1.0% of their mean size), and 0.04 eV at worst."], "search": "The learned potential PET-MAD relaxed 56 starts, and then 32 changes to the lowest. The starts brought the free molecule down onto the layer or into a hole in it, or took its poses from the clean face, so a lower form may lie behind a barrier. One more had DFT's state on the clean face, held while the spectators settled. Another learned potential relaxed the lowest again. DFT relaxed 6 of the proposed structures.", "reaction": "Ru(chd)(CO)3(g) → Ru(chd)(CO)3*", "its_energy_eV": {"covered": {"rev-vdW-DF2": -2.39, "r²SCAN+rVV10": -2.77, "optB88-vdW": -2.49, "RPBE": -0.35, "range": "2.42 eV, 121% of their mean size (0.38 eV without RPBE)", "signs": "agree"}, "clean": {"rev-vdW-DF2": -1.51, "r²SCAN+rVV10": -1.51, "optB88-vdW": -1.68, "RPBE": 0.05}}, "rise_from_the_clean_face_eV": {"rev-vdW-DF2": -0.88, "r²SCAN+rVV10": -1.26, "optB88-vdW": -0.8, "RPBE": -0.41, "range": "0.85 eV, 101% of their mean size (0.46 eV without RPBE)", "signs": "agree"}, "entrance": "PET-MAD pressed the molecule through the layer onto the slab and lifted it off in several ways, and DFT relaxed only the highest point of the lowest one or two, with the height of its centre held and springs that keep its bonds from stretching far, which can raise it. A point whose layer then moved by over 0.8 Å is passed over, so the easiest way in may be lower. It lay 2.9 Å from the slab, and at -0.36 eV against the free molecule in rev-vdW-DF2. So no clear barrier over the gas was seen, but the potential may hide one further in.", "in_rev-vdW-DF2": {"bonded": "Ru to 1 Al; C to 1 Al; O to 1 Al (×2)", "bonded_on_the_clean_face": "Ru to 1 Al; C to 1 Al; O to 1 Al (×2)", "bonds_to_the_slab_Å": {"Ru1–Al(s)": [2.82], "C6–Al(s)": [2.06], "O19–Al(s)": [1.96], "O21–Al(s)": [1.96]}, "own_bonds_Å": {"Ru1–C2": 2.21, "Ru1–C4": 2.33, "C2–C4": 1.44, "C4–C6": 1.49, "C6–C8": 1.54, "C8–C11": 1.54, "Ru1–C14": 2.45, "C2–C14": 1.4, "C11–C14": 1.51, "Ru1–C16": 1.93, "C16–O17": 1.15, "Ru1–C18": 1.86, "C18–O19": 1.21, "Ru1–C20": 1.86, "C20–O21": 1.2}, "bader_charge_e": -1.57, "bader_charges_e": {"Ru1": 0.5, "C2": -0.09, "C4": -0.11, "C6": -0.53, "C8": 0.02, "C11": 0.05, "C14": -0.07, "C16": 0.94, "O17": -1.09, "C18": 0.63, "O19": -1.3, "C20": 0.68, "O21": -1.3}, "work_function_eV": {"the_layer_alone": 5.49, "with_it": 4.54}, "to_the_nearest_spectators_Å": ["H9–H(l) 2.17", "C20–H(l) 2.54", "C20–H(l) 2.61"], "structure_Å": "Ru1 0.00 0.00 2.77; C2 -1.59 0.84 4.06; H3 -1.97 0.02 4.67; C4 -2.07 1.07 2.73; H5 -2.91 0.42 2.43; C6 -2.00 2.38 2.03; H7 -3.00 2.86 2.18; C8 -0.90 3.30 2.55; H9 -1.23 4.35 2.47; H10 0.00 3.22 1.89; C11 -0.40 3.05 3.99; H12 -1.00 3.66 4.69; H13 0.63 3.42 4.10; C14 -0.53 1.64 4.50; H15 -0.07 1.42 5.47; C16 1.38 -1.03 3.65; O17 2.17 -1.69 4.16; C18 1.23 1.24 2.10; O19 2.15 1.91 1.71; C20 -1.06 -1.43 2.23; O21 -1.83 -2.21 1.72; Al(s) 0.15 -0.02 -0.05; Al(s) -1.90 2.16 -0.02; Al(s) 2.23 2.03 -0.25; Al(s) -1.96 -2.26 -0.23; H(l) -2.00 6.15 1.54; H(l) 0.28 -2.18 0.21; H(l) -2.07 -0.06 0.25"}, "notes": ["Ru(chd)(CO)3* is bound differently on the clean face (Ru to 1 Al; C to 1 Al; O to 1 Al (×2)), so the two faces' values are of unlike states."], "run_times": ["a search for a fragment's layers with the learned potential PET-MAD (164 atoms): 2,407 s on 16 vCPUs (Intel Xeon).", "anneals by molecular dynamics, and relaxations with a learned potential, and not DFT (152 atoms): 103 s on one shared H100.", "relaxations with a learned potential, and not DFT, 2 runs (152 to 173 atoms): 1 to 2 s each on one shared H100.", "rev-vdW-DF2 relaxation of a slab in our DFT code, 10 runs (152 to 173 atoms): 57 to 863 s each on 16 vCPUs (AMD EPYC, AMD EPYC 9755, Intel Xeon).", "rev-vdW-DF2 single point on a slab in our DFT code, with a search for lower electronic states, 5 runs (152 to 173 atoms): 43 to 694 s each on 16 vCPUs (AMD EPYC, AMD EPYC 9755, Intel Xeon).", "a search for a fragment's poses with the learned potential PET-MAD (147 atoms): 1,534 s on 16 vCPUs (AMD EPYC).", "a search for a fragment's poses among spectators with the learned potential PET-MAD (173 atoms): 1,225 s on 16 vCPUs (AMD EPYC).", "a search for spectators' places around a held fragment with the learned potential PET-MAD (173 atoms): 124 s on 16 vCPUs (AMD EPYC).", "r²SCAN+rVV10 single point on a slab in our DFT code, with a search for lower electronic states, 3 runs (152 to 173 atoms): 286 to 671 s each on 16 vCPUs (AMD EPYC, AMD EPYC 9755, Intel Xeon).", "optB88-vdW single point on a slab in our DFT code, with a search for lower electronic states, 3 runs (152 to 173 atoms): 139 to 278 s each on 16 vCPUs (AMD EPYC 9755, Intel Xeon).", "RPBE single point on a slab in our DFT code, with a search for lower electronic states, 3 runs (152 to 173 atoms): 95 to 258 s each on 16 vCPUs (AMD EPYC 9755, Intel Xeon).", "rev-vdW-DF2 force constants of an adsorbate by finite differences in our DFT code, 4 runs (173 atoms): 2,083 to 2,461 s each on 16 vCPUs (AMD EPYC 9755).", "rev-vdW-DF2 relaxation with a molecule's height held in our DFT code, with the learned potential PET-MAD choosing the steps, 2 runs (173 atoms): 302 to 939 s each on 16 vCPUs (AMD EPYC, Intel Xeon)."]}